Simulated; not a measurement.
{"property": "core-level binding energies and their shifts (XPS)", "surface": "bare Mo(110)", "species": "PhSH (benzenethiol), after a reaction on the surface. It is split into C6H5S (bonded to the surface's Mo) and H (bonded to the surface's Mo). Within the adsorbate 1 S–H bond opened.", "structure_from": "r²SCAN+rVV10 in our DFT code relaxed it, after a search with a learned potential. That search was for the whole adsorbate and met this product on the way, so other products may lie lower, and the barrier to it wasn't calculated. In that functional it lies at -5.68 eV from the clean slab and the free adsorbate.", "series": ["Core levels of the products of the adsorption of H2S and the thiols, RSH, on bare Mo(110), changing the group R", "Core levels of the products of the adsorption of substituted benzenes on bare Mo(110), changing the substituent", "Core levels of the products of the adsorption of PhSH on the close-packed faces of bare metals, changing the metal", "Core levels of the products of the adsorption of PhSH on the metals, nitrides and oxides that meet in selective deposition, changing the surface"], "slab": "The slab was cut from the bulk crystal, with 4 atomic layers. The lowest 2 are held at the bulk's places. Here its cell has 64 Mo, S, 6 C and 6 H in all, on 1.12 nm², which makes 0.89 of the added species per nm².", "definition": "A binding energy is the energy that takes one electron out of that atom's core shell, with the other electrons relaxed and the nuclei held, as in the main line of an X-ray photoelectron spectrum (XPS). It counts from the Fermi level. For a shift from a gas, the clean face's work function is added. A shift is this line less the other, so that a positive one is a higher binding energy. Its initial-state part is the change in the depth of the shell's Kohn–Sham level without a hole, and its final-state part is the rest, which is negative where the hole is better screened. Satellites, multiplets and vibrations are left out.", "method": "Plane-wave PAW DFT in VASP 6.6.1, in r²SCAN, RPBE and PBEsol, all on that one structure, with a cutoff of 450 eV, real-space projectors, Gaussian smearing of 0.15 eV, a Γ-centred 3×3 mesh, and the Coulomb kernel cut off across the vacuum. The PAW files are Mo_sv, S_GW, C and H. Each energy is the difference of two self-consistent total energies, with and without the hole (ΔSCF). The hole is spherical and has no spin, and the rest of the core is frozen. The runs have no spin. The electron goes to the Fermi level. Our own classical correction, for a charge and its mirror image with the calculated dipole, takes out the repulsion of the hole's periodic images. Charges are Bader's, from critic2, and count the hole's own. They're only a rough guide to a shift, since a hole makes its atom's basin swell, and the border between two atoms of one element moves easily. So a species' gain of Bader electrons overstates what the hole draws from the slab, most of all where its atom is bonded to the surface. A bond here is a distance within about 0.4 Å of the sum of two covalent radii.", "scale": "The calculation gives only differences, so each functional is made to match one measured line of each element, which no shift depends on: S 2p3/2 at 170.2 eV in H2S gas (as given by Jolly, 1980); C 1s at 290.84 eV in CH4 gas (as given by Wang and Chong, 2025); Mo 3d5/2 at 227.9 eV from the Fermi level in molybdenum (as given by the X-Ray Data Booklet).", "known_errors": "Our lab check was on faces of metals, clean and with atoms or small molecules. r²SCAN missed 19 measured shifts of the substrate's own top atoms by 0.07 eV on average, or 20% of their mean size (RPBE by 0.06 eV and PBEsol by 0.06 eV), and by 0.1 at most, and had the right sign in 15 of the 15 of 0.2 eV or more. It missed 34 binding energies by 0.20 eV on average, or 0.05% (RPBE by 0.26 eV and PBEsol by 0.27 eV), and by 0.7 at most. In a change of those from one species or surface to another it missed by 0.29 eV, or 23% of the changes' mean size. That met our own marks. It had no case like this one, with such a species on this sort of substrate, so these values' errors may be larger. On the molecules by which we chose the PAW files, r²SCAN's shifts differed on average from those of all-electron PySCF, whose whole core relaxes, by 0.29 eV for S (6%; 6 molecules; 0.05 eV in the final-state part alone), 0.05 eV for C (1%; 10 molecules; 0.03 eV in the final-state part alone) and 0.17 eV for Mo (3%; 4 molecules; 0.04 eV in the final-state part alone). In tests on Al, Cu or Ru, a line moved by 0.02 eV on average and 0.07 at most with the holes twice as far apart, at the same coverage (6 holes, in PBEsol); by 0.01 eV on average and 0.02 at most with a finer k-mesh (6 holes, in PBEsol); by 0.04 eV on average and 0.14 at most with a cutoff of 600 eV and exact projectors (6 holes, in r²SCAN). At the top of a tall species the holes' distance moved one by 0.11 eV. No thicker slab of a metal was tested. No shift of a surface species from a free molecule was checked against measurements, and such a one also has the error of the face's vacuum level. The lines are for this coverage, and include the field of the species in the other cells. In three PBEsol tests outside metals, a quarter of the coverage moved a line by 0.14 to 0.37 eV, or 14 to 27% of the species' change to the vacuum level. A line also depends on its structure: bonds 0.02 Å shorter moved one molecule's Hf 4f by 0.22 eV.", "not_calculated": "The lines of 3 further sorts of atom in or beside the species.", "substrate": {"about": "Its own lines are of a hole in a supercell of 64 atoms of the bulk crystal, at the slab's calculated lattice. The scales' crystals have lattices of their own, so even a pure metal's line can differ a little from the one that sets its scale.", "binding_energy_eV": {"Mo 3d5/2": {"r²SCAN": 227.9, "RPBE": 227.9, "PBEsol": 227.9}}, "clean_face's_work_function_eV": {"r²SCAN": 4.63, "RPBE": 4.45, "PBEsol": 4.74}, "work_function_with_the_species_in_r²SCAN_eV": 3.98}, "lines": [{"line": "S 2p3/2", "atom": "S1", "which_is": "S in C6H5S, bonded to C, and to 3 Mo of the surface", "atoms_like_it_with_itself": 1, "bond_lengths_ang": {"C": [1.82], "surface Mo": [2.51, 2.51, 2.53]}, "height_over_the_clean_face's_outermost_heavy_atom_ang": 1.9, "binding_energy_eV": {"r²SCAN": 162.82, "RPBE": 162.85, "PBEsol": 162.91}, "shifts": [{"from": "free PhSH's S bonded to H and C", "eV": {"r²SCAN": -1.95, "RPBE": -2.06, "PBEsol": -1.78}, "initial-state_part_in_r²SCAN_eV": 1.36, "final-state_part_in_r²SCAN_eV": -3.31}], "in_r²SCAN": {"bader_charge_without_and_with_the_hole_e": [-0.47, -0.42], "species'_gain_of_bader_electrons_with_the_hole": 0.82, "correction_for_the_hole's_images_already_included_eV": 0.0}}, {"line": "C 1s", "atom": "C2", "which_is": "C in C6H5S, bonded to H and 2 C, and to 2 Mo of the surface", "atoms_like_it_with_itself": 1, "bond_lengths_ang": {"H": [1.1], "C": [1.46, 1.46], "surface Mo": [2.52, 2.6]}, "height_over_the_clean_face's_outermost_heavy_atom_ang": 2.0, "binding_energy_eV": {"r²SCAN": 284.52, "RPBE": 284.54, "PBEsol": 284.65}, "shifts": [{"from": "free PhSH's C bonded to H and 2 C (the one at 290.09 eV in r²SCAN, 1.39 and 1.39 Å from its heavy neighbours)", "eV": {"r²SCAN": -0.94, "RPBE": -1.01, "PBEsol": -0.77}, "initial-state_part_in_r²SCAN_eV": 1.87, "final-state_part_in_r²SCAN_eV": -2.81}], "in_r²SCAN": {"bader_charge_without_and_with_the_hole_e": [-0.31, -1.23], "species'_gain_of_bader_electrons_with_the_hole": 0.82, "correction_for_the_hole's_images_already_included_eV": 0.0}}, {"line": "C 1s", "atom": "C3", "which_is": "C in C6H5S, bonded to 2 C and S, and to Mo of the surface", "atoms_like_it_with_itself": 1, "bond_lengths_ang": {"C": [1.44, 1.45], "S": [1.82], "surface Mo": [2.15]}, "height_over_the_clean_face's_outermost_heavy_atom_ang": 2.2, "binding_energy_eV": {"r²SCAN": 284.5, "RPBE": 284.48, "PBEsol": 284.63}, "shifts": [{"from": "free PhSH's C bonded to 2 C and S", "eV": {"r²SCAN": -2.01, "RPBE": -2.09, "PBEsol": -1.88}, "initial-state_part_in_r²SCAN_eV": 1.1, "final-state_part_in_r²SCAN_eV": -3.11}], "in_r²SCAN": {"bader_charge_without_and_with_the_hole_e": [-0.34, -1.23], "species'_gain_of_bader_electrons_with_the_hole": 0.97, "correction_for_the_hole's_images_already_included_eV": 0.0}}, {"line": "C 1s", "atom": "C4", "which_is": "C in C6H5S, bonded to H and 2 C, and to Mo of the surface", "atoms_like_it_with_itself": 2, "bond_lengths_ang": {"H": [1.08], "C": [1.43, 1.46], "surface Mo": [2.23]}, "height_over_the_clean_face's_outermost_heavy_atom_ang": 2.3, "binding_energy_eV": {"r²SCAN": 284.02, "RPBE": 284.03, "PBEsol": 284.13}, "shifts": [{"from": "free PhSH's C bonded to H and 2 C (the mean of 2 such atoms, at 290.37 eV in r²SCAN)", "eV": {"r²SCAN": -1.71, "RPBE": -1.78, "PBEsol": -1.56}, "initial-state_part_in_r²SCAN_eV": 1.08, "final-state_part_in_r²SCAN_eV": -2.79}], "in_r²SCAN": {"bader_charge_without_and_with_the_hole_e": [-0.14, -1.29], "species'_gain_of_bader_electrons_with_the_hole": 0.87, "correction_for_the_hole's_images_already_included_eV": 0.0}}, {"line": "C 1s", "atom": "C5", "which_is": "C in C6H5S, bonded to H and 2 C, and to Mo of the surface", "atoms_like_it_with_itself": 2, "bond_lengths_ang": {"H": [1.09], "C": [1.43, 1.44], "surface Mo": [2.55]}, "height_over_the_clean_face's_outermost_heavy_atom_ang": 2.2, "binding_energy_eV": {"r²SCAN": 284.68, "RPBE": 284.65, "PBEsol": 284.75}, "shifts": [{"from": "free PhSH's C bonded to H and 2 C (the mean of 2 such atoms, at 290.26 eV in r²SCAN)", "eV": {"r²SCAN": -0.95, "RPBE": -1.07, "PBEsol": -0.85}, "initial-state_part_in_r²SCAN_eV": 1.79, "final-state_part_in_r²SCAN_eV": -2.74}], "in_r²SCAN": {"bader_charge_without_and_with_the_hole_e": [-0.18, -1.25], "species'_gain_of_bader_electrons_with_the_hole": 0.85, "range_of_the_like_atoms'_initial-state_shifts_from_this_one_eV": [0.0, 0.05], "correction_for_the_hole's_images_already_included_eV": 0.0}}, {"line": "Mo 3d5/2", "atom": "Mo6", "which_is": "surface Mo bonded to 10 Mo, and to 3 C of the species", "atoms_like_it_with_itself": 1, "bond_lengths_ang": {"Mo": "2.71 to 3.17", "species C": [2.21, 2.52, 2.6]}, "height_over_the_clean_face's_outermost_heavy_atom_ang": 0.1, "binding_energy_eV": {"r²SCAN": 227.81, "RPBE": 227.79, "PBEsol": 227.79}, "shifts": [{"from": "the substrate's own line", "eV": {"r²SCAN": -0.09, "RPBE": -0.11, "PBEsol": -0.1}, "initial-state_part_in_r²SCAN_eV": 0.01, "final-state_part_in_r²SCAN_eV": -0.1}], "in_r²SCAN": {"bader_charge_without_and_with_the_hole_e": [0.29, -0.18], "correction_for_the_hole's_images_already_included_eV": 0.0}}, {"line": "Mo 3d5/2", "atom": "Mo7", "which_is": "surface Mo bonded to H and 10 Mo", "atoms_like_it_with_itself": 2, "bond_lengths_ang": {"H": [2.01], "Mo": "2.65 to 3.15"}, "height_over_the_clean_face's_outermost_heavy_atom_ang": 0.0, "binding_energy_eV": {"r²SCAN": 227.75, "RPBE": 227.73, "PBEsol": 227.73}, "shifts": [{"from": "the substrate's own line", "eV": {"r²SCAN": -0.15, "RPBE": -0.17, "PBEsol": -0.17}, "initial-state_part_in_r²SCAN_eV": -0.03, "final-state_part_in_r²SCAN_eV": -0.12}], "in_r²SCAN": {"bader_charge_without_and_with_the_hole_e": [0.09, -0.35], "correction_for_the_hole's_images_already_included_eV": 0.0}}, {"line": "Mo 3d5/2", "atom": "Mo8", "which_is": "surface Mo bonded to 10 Mo, and to 2 C of the species", "atoms_like_it_with_itself": 1, "bond_lengths_ang": {"Mo": "2.71 to 3.17", "species C": [2.23, 2.55]}, "height_over_the_clean_face's_outermost_heavy_atom_ang": 0.1, "binding_energy_eV": {"r²SCAN": 227.82, "RPBE": 227.8, "PBEsol": 227.8}, "shifts": [{"from": "the substrate's own line", "eV": {"r²SCAN": -0.08, "RPBE": -0.1, "PBEsol": -0.1}, "initial-state_part_in_r²SCAN_eV": 0.02, "final-state_part_in_r²SCAN_eV": -0.1}], "in_r²SCAN": {"bader_charge_without_and_with_the_hole_e": [0.28, -0.18], "correction_for_the_hole's_images_already_included_eV": 0.0}}, {"line": "Mo 3d5/2", "atom": "Mo9", "which_is": "surface Mo bonded to H and 10 Mo, and to S of the species", "atoms_like_it_with_itself": 1, "bond_lengths_ang": {"H": [2.01], "Mo": "2.68 to 3.18", "species S": [2.53]}, "height_over_the_clean_face's_outermost_heavy_atom_ang": 0.1, "binding_energy_eV": {"r²SCAN": 227.83, "RPBE": 227.81, "PBEsol": 227.81}, "shifts": [{"from": "the substrate's own line", "eV": {"r²SCAN": -0.07, "RPBE": -0.09, "PBEsol": -0.09}, "initial-state_part_in_r²SCAN_eV": 0.09, "final-state_part_in_r²SCAN_eV": -0.16}], "in_r²SCAN": {"bader_charge_without_and_with_the_hole_e": [0.27, -0.17], "correction_for_the_hole's_images_already_included_eV": 0.0}}], "agreement_of_the_functionals": {"shifts_whose_sign_they_agree_on": 6, "shifts_whose_sign_they_disagree_on": 0, "other_shifts_within_0.1_eV_of_zero_in_one_or_more": 3, "their_mean_span": "0.14 eV, or 16% of the shifts' mean size"}, "clean_face's_top_atoms'_binding_energies_in_r²SCAN_eV": ["Mo bonded to 10 Mo, 0.0 Å deep: 227.71", "Mo bonded to 14 Mo, 2.1 Å deep: 228.03"], "structure": {"about": "In Å, with z along the outward normal. The atoms with lines are numbered, and the rest of the species and the slab's nearest atoms follow.", "cell_ang": [[10.891, 0.0, 0.0], [-3.63, 10.268, 0.0], [0.0, 0.0, 20.0]], "atoms": ["S1 0.00 0.00 0.00", "C2 3.78 -2.68 0.10", "C3 1.47 -1.03 0.26", "C4 3.95 -1.25 0.37", "C5 2.78 -0.43 0.30", "Mo6 2.27 -3.50 -1.84", "Mo7 5.87 -6.04 -1.90", "Mo8 4.09 -0.91 -1.83", "Mo9 0.42 1.69 -1.84", "C 2.49 -3.30 0.35", "C 1.33 -2.47 0.26", "H 2.85 0.61 0.61", "H 4.84 -0.88 0.86", "H 4.65 -3.30 0.38", "H 2.43 -4.26 0.84", "H 0.36 -2.88 0.56", "H 1.92 2.56 -0.83", "Mo 1.37 -0.92 -1.89", "Mo 5.03 -3.52 -1.91", "Mo -1.40 -0.89 -1.88", "Mo 5.00 -7.31 -4.07", "Mo 6.81 -4.76 -4.06", "Mo -0.49 4.21 -1.93", "Mo -0.46 -3.49 -1.93", "Mo 3.23 1.66 -1.93", "Mo -0.44 0.37 -4.05", "Mo 1.36 -4.77 -4.08", "Mo 3.18 -2.20 -4.08", "Mo 6.83 -0.90 -1.92", "Mo -2.32 1.69 -1.91", "Mo 5.01 0.37 -4.08", "Mo 8.63 -6.05 -1.92", "Mo 4.08 -4.76 -4.05", "Mo -1.35 2.93 -4.05", "Mo 7.72 -7.33 -4.04", "Mo 5.90 -2.19 -4.05", "Mo 2.29 0.38 -4.05", "Mo 0.45 -2.21 -4.06", "Mo 5.91 1.66 -1.92", "Mo 0.45 -6.05 -1.92"]}, "run_times": ["the ground state of a slab in VASP, in PBEsol and then RPBE and then r²SCAN (77 atoms): 2,822 s on 16 vCPUs (AMD EPYC).", "a core hole of a slab in VASP, in PBEsol and then RPBE and then r²SCAN, 9 runs (77 atoms): 2,149 to 2,766 s each on 16 vCPUs (AMD EPYC, Intel Xeon)."]}